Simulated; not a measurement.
{"property": "adsorption energy", "adsorbate": "Hacac", "adsorbate_name": "acetylacetone (enol)", "adsorbate_formula": "C5H8O2", "surface": "bare tetragonal W₂N(001), of the β-Mo₂N type", "series": ["Adsorption of Hacac on the bare (100) faces of cubic nitrides and carbides, changing the compound"], "definition": "The energy of the slab with one adsorbate, less those of the relaxed clean slab and the free adsorbate, so that a negative one means binding. It has no zero-point, thermal or spin–orbit term.", "method": "Plane-wave PAW DFT, with a dipole correction and Gaussian smearing of 0.2 eV, extrapolated to none. r²SCAN+rVV10 relaxed the slabs at a cutoff of 570 eV with a shifted 2×2 mesh, and their energies are single points with a Γ-centred 3×3 mesh. rev-vdW-DF2 and vdW-DF2 each relaxed the lowest structure and its references again, with no search of its own (so a looser form may be lower in it) and with the slab scaled to its own lattice, at 510 eV (570 for vdW-DF2). The free adsorbate is in a box, at Γ with 0.01 eV of smearing, relaxed from a conformer that the learned potential OrbMol chose. The DFT code's cutoffs are the middle of a smooth edge, and its single points have its search for lower electronic states. The slab's runs have no spin.", "slab": "The slab was cut from the bulk crystal, with 4 atomic layers. The lowest 2 are held at the bulk's places. The best arrangements from annealing with the learned potential PET-MAD-S were at most 0.01 eV lower in DFT. Its cell has 64 W and 32 N, and one adsorbate on one side, which is 0.68 per nm².", "search": "The learned potential PET-MAD with D3 and another learned potential proposed poses from 240 starts and 48 further moves. DFT took a few steps in 10 trials, and went on to relax 3. The search was for the whole molecule, and didn't look for its reactions, whose products may lie much lower. Starts were put in contact, so a barrier may lie between the gas and a structure here.", "known_errors": "Against 5 measured energies of small molecules on RuO₂, IrO₂ and TiN, r²SCAN+rVV10 failed our check. It missed them by 0.47 eV on average (41% of their mean), mostly binding too strongly. The other methods' errors in the energies were 31% in rev-vdW-DF2, 17% in vdW-DF2 and 36% in RPBE. Against the RPA on its own structures, on Cu, Ru, Mo and TiN, r²SCAN+rVV10 bound molecules more strongly by 0.42 eV on average (44%, in 38 cases), and atoms and radicals by 0.45 eV (12%, in 17). rev-vdW-DF2 did so by 21% and 13%. In 70 random cases, two searches that were at least as thorough as this one differed by over 0.05 eV in five (by up to 1.2 eV, or about 50%), and in a sixth only one of them found a minimum with the molecule whole. So a lower structure is missed in a few per cent or more. In 25 cases, 1.3 to 2 times the area moved the energy by 0.02 eV on average (1%), and 0.19 at most. On ten metallic faces two more held layers moved CO's and O's energies by 0.06 eV on average (2%), and by 0.13 at most.", "notes": ["This ordered crystal is a model of the cubic phase, whose N atoms are disordered.", "The energies here count from a higher, metastable form."], "adsorption_energy_eV": {"r²SCAN+rVV10": -3.91, "rev-vdW-DF2": -3.38, "vdW-DF2": -2.45}, "agreement": "The 3 functionals agree on the sign. They span 1.46 eV, or 37% of r²SCAN+rVV10's value.", "log10_of_the_desorption_rate_per_s": {"about": "Only an estimate, which takes the binding energy for the barrier. Its prefactor of 1e16 per second is assumed, and could be off by two or three powers of ten. Each 0.1 eV of error in the energy is about another, and r²SCAN+rVV10 mostly binds too strongly, so the true rate is probably higher, and may lie outside the range. A reaction may come first.", "150 °C": {"r²SCAN+rVV10": -31, "range_over_the_functionals": [-31, -13]}, "300 °C": {"r²SCAN+rVV10": -18, "range_over_the_functionals": [-18, -6]}}, "in_r²SCAN+rVV10": {"geometry": {"about": "A bond here is a distance within 0.4 Å of the sum of two covalent radii, or 0.3 Å with H.", "binding": "2 of its O are each bonded to 1 W of the surface; 3 of its C are each bonded to 1 W of the surface.", "bonds_to_the_surface": {"adsorbate O (which had bonds to 1 C) to surface W (which had 2 N among its neighbours)": {"ang": [2.04], "bond_index_ICOBI": [0.55]}, "adsorbate C (which had bonds to 2 C and 1 O) to surface W (which had 2 N among its neighbours)": {"ang": [2.22], "bond_index_ICOBI": [0.6]}, "adsorbate O (which had bonds to 1 C and 1 H) to surface W (which had 3 N among its neighbours)": {"ang": [2.17], "bond_index_ICOBI": [0.41]}, "adsorbate C (which had bonds to 2 C and 1 O) to surface W (which had 3 N among its neighbours)": {"ang": [2.32], "bond_index_ICOBI": [0.43]}, "adsorbate C (which had bonds to 2 C and 1 H) to surface W (which had 3 N among its neighbours)": {"ang": [2.45], "bond_index_ICOBI": [0.36]}}, "height_of_its_lowest_O_over_the_outermost_N_and_W_ang": 1.78, "its_most_changed_bonds_free_and_adsorbed_ang": {"C–O": [[1.312, 1.521], [1.254, 1.407]], "C–C": [[1.376, 1.494], [1.486, 1.51], [1.426, 1.441], [1.501, 1.512]], "O–H": [[1.036, 1.009]]}, "largest_move_in_the_slab_but_for_H_ang": {"N": 0.46}, "shortest_distance_to_its_periodic_images_ang": 5.51}, "parts_of_the_energy_eV": {"straining_the_slab": 0.64, "straining_the_adsorbate": 3.53, "between_its_periodic_images_without_the_slab": 0.0, "joining_the_two_in_those_shapes": -8.08}, "rVV10's_term_within_the_whole_eV": -0.73, "bader_charges_e": {"net_on_the_adsorbate's_atoms": -1.35, "at_its_closest_bonds_before_and_after": {"adsorbate O (which had bonds to 1 C)": [-1.2, -1.16], "surface W (which had 2 N among its neighbours)": [0.65, 1.13], "adsorbate O (which had bonds to 1 C and 1 H)": [-1.2, -1.14], "adsorbate C (which had bonds to 2 C and 1 O)": [0.68, 0.11]}}, "dipole_of_the_free_adsorbate_debye": 3.12, "work_function_clean_and_covered_eV": [3.88, 3.69], "d_band_centre_of_the_clean_site_from_the_fermi_level_eV": {"W": -0.26}, "other_relaxed_structures": [{"binding": "2 of its O are each bonded to 1 W of the surface; 3 of its C are each bonded to 1 W of the surface.", "closest_bonds": ["adsorbate O (which had bonds to 1 C) to surface W (which had 2 N among its neighbours), 2.11 Å", "adsorbate O (which had bonds to 1 C and 1 H) to surface W (which had 3 N among its neighbours), 2.14 Å"], "energy_from_the_same_zero_eV": -3.79}], "structure": {"about": "In Å, from the slab's nearest atom, with z along the outward normal.", "cell_ang": [[12.103, 0.0, 0.0], [0.0, 12.103, 0.0], [0.0, 0.0, 27.0]], "adsorbate": ["C -1.15 -2.14 3.02", "C 0.03 -1.80 2.13", "O 0.19 -0.40 2.00", "C 1.21 -2.62 2.23", "C 2.63 -2.17 2.07", "C 3.56 -2.69 3.15", "O 2.73 -0.65 2.13", "H -1.30 -3.22 3.09", "H -2.06 -1.68 2.63", "H -0.98 -1.74 4.02", "H 1.10 -3.53 2.81", "H 3.26 -2.34 4.14", "H 3.57 -3.78 3.14", "H 4.58 -2.34 2.95", "H 1.78 -0.35 2.29"], "nearest_atoms_of_the_slab": ["W 0.00 0.00 0.00", "W 3.15 0.10 0.14", "W 2.96 -2.89 0.00", "W -0.04 -3.01 0.16", "N 1.52 -1.39 -0.09", "N -1.53 -4.49 0.43", "N 4.56 -4.46 0.38", "W -3.07 -2.95 -0.01", "N -1.53 1.62 0.37", "W -3.02 0.12 0.08", "W 6.05 -2.97 0.09", "N -4.53 -1.43 0.37", "N 4.60 1.63 0.43", "W 3.06 -5.96 0.08", "W 0.02 -6.01 0.01"]}}, "as_the_other_functionals_relaxed_it": {"rev-vdW-DF2": {"lattice_longer_by_percent": 0.4, "bond_from_its_O_to_W_ang": 2.06}, "vdW-DF2": {"lattice_longer_by_percent": 2.9, "bond_from_its_O_to_W_ang": 2.09, "note": "Relaxed again without the adsorbate, its slab ended 0.08 eV below its first form in this functional, and its energies count from that lower one."}}, "orbital_levels_from_the_vacuum_eV": {"about": "An empty level within 1.2 eV of the vacuum is left out.", "r²SCAN+rVV10": {"free_adsorbate": {"highest_filled": -6.14, "lowest_empty": -2.11}}}, "runs_below": "They are those on the slab with its adsorbate, and any that ran out of memory. The references' had like inputs, and are left out with their warnings. The first steps were stopped after six on purpose, which the DFT code can call a failure.", "run_times": ["relaxations with a learned potential, and not DFT (111 atoms): 36 s on one shared H100.", "search for poses with the learned potential PET-MAD-S 1.6.0 and D3 (111 atoms): 1,230 s on 16 vCPUs (Intel Xeon).", "r²SCAN+rVV10 first steps from several poses in the DFT code, 3 runs (111 atoms): 500 to 1,243 s each on 8 vCPUs (AMD EPYC).", "r²SCAN+rVV10 relaxation, 3 runs (111 atoms): 386 to 749 s each on 8 vCPUs (AMD EPYC, Intel Xeon).", "r²SCAN+rVV10 single point, 3 runs (111 atoms): 354 to 827 s each on 16 vCPUs (AMD EPYC, Intel Xeon).", "rev-vdW-DF2 relaxation (111 atoms): 311 s on 8 vCPUs (AMD EPYC).", "rev-vdW-DF2 single point (111 atoms): 86 s on 16 vCPUs (AMD EPYC).", "vdW-DF2 relaxation (111 atoms): 513 s on 8 vCPUs (AMD EPYC).", "vdW-DF2 single point (111 atoms): 144 s on 16 vCPUs (AMD EPYC)."]}